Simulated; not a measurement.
{"formula": "C8H20N22O6", "space_group": "P-1", "property": "orbital make-up of the electronic states", "method": {"name": "r²SCAN+rVV10, with Löwdin's projections of the states", "program": "our DFT code", "known_error": "In our tests on 61 crystals, our DFT code and VASP agreed within 0.05 eV on a centre and 1 point on a share nine times in ten, but another choice of orbitals often changes a share by 10 to 60% of itself, and typically moves a centre by 0.1 eV, or by 0.3 for an early metal's d and 0.7 for a metal's p."}, "notes": ["Our DFT code projects the states on free atoms' orbitals, made orthogonal by Löwdin's method, and our own script averages over energy, so counts and shares are approximate.", "A shell's centre is the mean energy of the middle 80% of its filled states, over all its element's atoms, and its marks are the means around their 10% and 90% points. Its count includes its share of the bonds, so a formally empty shell has one too.", "Energies are from the valence-band top, and states are counted down to −12 eV. A shell may have gaps between its marks, so its centre is a mean and needn't be a level. Weight in a distant band can pull a mark far out, and the centre too.", "The shares of the highest filled and the lowest empty state are means over any states that are degenerate with them. Those within 0.3 eV can differ, since a flatter band nearby can outweigh that state.", "The rest of the states lies in shells that aren't named, such as most elements' outer s, or in no orbital, as between the atoms.", "The remaining notes are on the crystal's structure and ground state.", "In a crystal of molecules, the gap in r²SCAN+rVV10 was typically 35 to 45% narrower than by G₀W₀ in our tests."], "caution": "Some of these results are doubtful; see the notes after them.", "structure": {"cell": {"a": 6.355, "b": 7.823, "c": 10.07, "alpha": 87.91, "beta": 77.72, "gamma": 84.05}, "sites": [["C", "2i", 0.0189, 0.159, 0.117], ["C", "2i", 0.025, 0.5817, 0.9699], ["C", "2i", 0.1676, 0.8008, 0.529], ["C", "2i", 0.2583, 0.4849, 0.4797], ["H", "2i", -0.0017, 0.7982, 0.5798], ["H", "2i", 0.0108, 0.9164, 0.1936], ["H", "2i", 0.19, 0.9149, 0.4648], ["H", "2i", 0.2594, 0.0067, 0.1767], ["H", "2i", 0.2685, 0.7975, 0.6038], ["H", "2i", 0.3238, 0.8568, 0.835], ["H", "2i", 0.3987, 0.3007, 0.9263], ["H", "2i", 0.3996, 0.3793, 0.0776], ["H", "2i", 0.4078, 0.1718, 0.3249], ["H", "2i", 0.4659, 0.0126, 0.6639], ["O", "2i", 0.1917, 0.2503, 0.7755], ["O", "2i", 0.3282, 0.1686, 0.5678], ["O", "2i", 0.471, 0.0663, 0.2741], ["N", "2i", 0.1064, 0.0122, 0.159], ["N", "2i", 0.1284, 0.2928, 0.0606], ["N", "2i", 0.1895, 0.7933, 0.8823], ["N", "2i", 0.211, 0.4473, 0.6151], ["N", "2i", 0.2184, 0.6322, 0.9359], ["N", "2i", 0.2351, 0.6529, 0.4428], ["N", "2i", 0.2452, 0.2859, 0.6512], ["N", "2i", 0.278, 0.6656, 0.3067], ["N", "2i", 0.3172, 0.3948, 0.365], ["N", "2i", 0.3263, 0.5111, 0.2623], ["N", "2i", 0.3532, 0.2821, 0.0287]], "relaxed_in": "r²SCAN+rVV10", "starting_structure": "a measured one from the Crystallography Open Database"}, "values": {"filled_shells": {"C 2p": {"electrons_per_atom": 2.3, "centre_eV": -6.18, "lower_mark_eV": -10.3, "upper_mark_eV": -2.4}, "H 1s": {"electrons_per_atom": 0.5, "centre_eV": -6.98, "lower_mark_eV": -10.1, "upper_mark_eV": -3.7}, "O 2p": {"electrons_per_atom": 4.7, "centre_eV": -3.73, "lower_mark_eV": -8.3, "upper_mark_eV": -1.0}, "N 2p": {"electrons_per_atom": 3.2, "centre_eV": -5.09, "lower_mark_eV": -9.8, "upper_mark_eV": -1.1}}, "shares_within_0.3_eV_of_the_valence_band_top_percent": {"N 2p": 83, "C 2p": 15, "O 2p": 1, "the rest": 1}, "shares_within_0.3_eV_of_the_conduction_band_bottom_percent": {"N 2p": 55, "O 2p": 32, "C 2p": 7, "H 1s": 2, "the rest": 3}, "shares_of_the_highest_filled_state_percent": {"N 2p": 83, "C 2p": 14, "O 2p": 2, "the rest": 1}, "shares_of_the_lowest_empty_state_percent": {"N 2p": 55, "O 2p": 32, "C 2p": 7, "H 1s": 3, "the rest": 3}}, "ground_state": {"method": "r²SCAN+rVV10", "program": "our DFT code", "energy_above_hull_meV_per_atom": 346, "magnetic_order": "none"}, "notes_on_the_results": {"notes": ["What a shell has below the lowest energy that is counted, as in the 2s bands of N, O and F, is left out, so its count can be short. That limit may run through a band here, so the marks and centres of C 2p and H 1s may depend on it."]}, "run_times": {"this_property": ["Our DFT code, r²SCAN+rVV10 single point with density of states (56 atoms, 48 k-points, 378-point k-mesh for the density of states): 1.8 min on 16 vCPUs (Intel Xeon)."]}}